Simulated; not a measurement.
{"formula": "AgNiAuO4", "space_group": "Imma", "property": "magnetic ground state among collinear orders", "method": {"name": "r²SCAN+U (U = 2.4 eV on Ni)", "program": "dft", "known_error": "On oxides and halides with a U in our tests, it told rightly whether a magnet has a net moment or is an antiferromagnet in 158 of 184, missed measured ordered moments by 0.3 μB on average, and gave an order to 10 of 11 that really have none. Its competing phases and elements may have used one too. Put on one zero, their energies agreed within 0.13 meV per atom in nine of ten, but about one magnetic run in fifty ended in another state."}, "notes": ["The moments are spins alone, and a site's is that within a sphere whose radius is about 0.4 of its atom's shortest bond.", "A label such as O1 counts that element's sites, in the structure's order.", "The values with spin–orbit coupling rest on a further run, with no atom moved and the spins started along c. All the others leave it out.", "The polarisation is averaged over about 0.1 eV.", "Moments that are too large can reverse the polarisation's sign, as they do in iron."], "caution": "Some of these results are doubtful; see the notes after them.", "values": {"magnetic_order": "ferromagnetic", "kind_of_order_is_decided_in_this_method": false, "net_moment_μB_per_formula_unit": 1.7, "magnetisation_T": 0.23, "site_moments_μB": {"Ni": 1.62, "Au": -0.05, "O1": 0.03}, "spin_polarisation_at_fermi_level_percent": 34, "with_spin_orbit": {"sizes_of_spin_moments_μB": {"Ni": 1.62}, "net_spin_moment_μB_per_formula_unit": 1.71}, "without_it_on_the_same_k_points": {"sizes_of_spin_moments_μB": {"Ni": 1.62}, "net_spin_moment_μB_per_formula_unit": 1.67}, "list_of_orders": [{"order": "parallel spins", "energy_meV_per_magnetic_atom": 0}, {"order": "spins opposed in all of the Ni–Ni pairs at 3.02 Å and all at 5.49 Å", "energy_meV_per_magnetic_atom": 0.8}, {"order": "spins opposed in all of the Ni–Ni pairs at 3.02 Å and none at 5.49 Å", "energy_meV_per_magnetic_atom": 1.2}, {"order": "spins opposed in none of the Ni–Ni pairs at 3.02 Å and half at 5.49 Å", "energy_meV_per_magnetic_atom": 2.2}]}, "structure": {"cell": {"a": 6.031, "b": 6.475, "c": 8.878}, "sites": [["Ag", "4e", 0, 0.25, 0.6519], ["Ni", "4c", 0.25, 0.25, 0.25], ["Au", "4a", 0, 0, 0], ["O", "8h", 0, 0.044, 0.2255], ["O", "8i", 0.214, 0.25, 0.008]], "relaxed_in": "r²SCAN+U (U = 2.4 eV on Ni)", "starting_structure": "a calculated one from the Alexandria database"}, "ground_state": {"method": "r²SCAN+U", "program": "dft", "energy_above_hull_meV_per_atom": 120}, "notes_on_the_results": {"notes": ["By their coarse meshes of k-points, the list's energies can be several meV off.", "The magnetic order is undecided, since the lowest states are too close to rank with confidence. One of them has opposed spins and no net moment, and the values are for another.", "This is the lowest state found from 13 collinear starts. The list's distances and energies, per Ni, are from rougher runs with fewer k-points, on the structure relaxed from parallel spins. With the two compared states relaxed and with the full k-points, the best other state lies 1.9 meV per Ni higher. The list leaves out further states, from +2.4 up.", "The electrons with a U may settle in several states, and this is the lowest that a search found in this cell.", "It isn't a half-metal: the minority spin has a gap of 0.32 eV, but the Fermi level lies 0.15 eV above it.", "The crystal comes out as a metal with its U, which suits insulators: a U favours moments, and an order of charges or orbitals that would open a gap can be missed."]}}